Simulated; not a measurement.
{"film": "Ru", "face": "Ru(0001)", "precursor": "Ru(CO)5", "co_reactants": ["H2O"], "about": "A calculated cycle of thermal atomic layer deposition (ALD), in growth on one face of the film itself, so it says nothing of nucleation on another material. Its values are calculated, and use a measurement only where they say so. The precursor and the process may never have been tried, and volatility wasn't calculated. * marks an adsorbed species, (g) a gas and (s) a solid. Formulas show which atoms are joined, and no multiple bonds.", "caveat": "In rev-vdW-DF2's tests of this slab with Cl, CO and an adatom, a finer k-mesh than the energies' moved an energy of adsorption by up to 0.01 eV (0.5%), a wider cell (where the site was the same) by 0.01 eV (0.6%), and more held layers by 0.07 eV (3.3%), where the percentages are of those energies' mean size.", "series": ["Thermal ALD on Ru(0001) with H2O, in which the metal's precursor changes", "Thermal ALD on Ru(0001) from Ru(CO)5, in which the co-reactant changes", "Thermal ALD from Ru(CO)5 and H2O, in which the film or its face changes"], "conditions": "Ru(CO)5 at 10 Pa for 2 s, then H2O at 100 Pa for 10 s, each followed by 5 s in vacuum.", "method": {"slab": "The slab was cut from the crystal at rev-vdW-DF2's lattice (a = 2.711, c = 4.276 Å), and is 6.4 Å thick, with its lowest 50% of atoms held.", "dft": "Plane-wave PAW DFT in our DFT code. Each adsorbed fragment and each step was calculated alone on a slab about 11 to 14 Å wide. Learned potentials proposed poses and paths, and rev-vdW-DF2 gave the structures and the adsorbates' harmonic vibrations. r²SCAN+rVV10, optB88-vdW and RPBE are single points on those. optB88-vdW is close kin to rev-vdW-DF2, so their agreement shows little. RPBE has no dispersion, and can leave a molecule unbound on those structures, which acts as a false barrier to its landing, so its kinetics means little for bulky precursors.", "network": "The steps were listed by rule: the loss of each ligand, the scissions of small fragments, chosen transfers of H and of ligands, and the ways to volatile products. A step outside that list may be faster. A metal complex or silane that any of our cycles doses is taken only in the pose in which it lands, even where a step makes it on the face. Some have a form that is lower by 0.2 to about 2 eV, so such a step can be far too slow. No step here joins C* to C2*, which can matter. ", "rates": "Harmonic transition-state theory, on the adsorbates' own modes less a saddle's lowest, with those under 50 cm⁻¹ raised to that, and ideal gases with their full entropy. There's no tunnelling, and equivalent paths count once. Diffusion and a molecule's landing in its adsorbed state are assumed to have no barrier. An atom joins or leaves a solid, with no barrier, as a bare adatom. On a flat face a lone one usually lies well above the solid, so the last ligand may leave more easily at a real step or island. A metal atom can also do so with one of the face's O, as at a kink, and in a further run with one halogen. Either can give etching, which may or may not be real. Where DFT's layers of a compound film's own elements, or of Al or Zn, gather into islands, atoms also pass straight between those and the solids, which can speed etching as well as growth, though a step's values are a lone adatom's. Other atoms first have to leave theirs.", "simulation": "Our own mean-field rate equations, with 15 sites a nm² and nothing fitted to measurements, ran from the clean face for up to 100 cycles. Residues can go on building up for thousands, so even a growth that isn't marked as still changing may later fall, or stop. By-products never return, one with a metal, Si or B but no C or H leaves no faster than its vapour pressure in that functional allows (where it isn't also a reactant, and the calculated solids and 100 Pa of O2 can make it up; RPBE's is often many powers of ten above the others', and can give false etching), and the face keeps its structure. In a cycle, residues stay on top and block the face, and a solid that their chemical potentials favour is only noted. The precursor was also run by itself, on the steps that all its cycles on this face share, and once more with its metal's carbides, nitrides, oxides and phosphides free to grow and one atomic layer of the film within reach. Any carbon of its own can also become graphite, with no barrier, in a third such run, and in no other. In those three its own O, and its N except on a nitride, are crowded as its other fragments are. No other solid has a surface of its own, so the model can miss the growth of an oxide that ends a real window. The cycles ended sooner only where they repeated exactly, or were very slow to integrate. Any others are marked as still changing if their deposit varied by over 5% plus 0.005 atoms a nm² in the last 30, unless they swing. A swing's mean can depend on the time steps. Bare foreign adatoms that are under 1e-20 a site name no solid, unless the face also holds islands of them, or bare carbon chains.", "crowding": "A fragment's binding weakens as in DFT's layers of it, or of one with the same two or more atoms other than H, and steeply beyond the densest, which a small cell can make too sharp for a large ligand. Any other, and NH3, is raised by the layer's spreading pressure times its van der Waals footprint, and if it's volatile by at most its binding. Any attraction in DFT's layers is left out, unless single atoms gather into islands. A gas with a calculated vapour pressure counts as volatile above 1e-4 Pa, a sharp switch that can itself start or stop the growth. Only this cycle's own layers lend their curves, so another cycle on this face may crowd the same fragment differently. A molecule that may lie on top of the layer takes almost no room, so one that evaporates slowly can pile up past a layer. A metal complex's saddle is raised as its reactants are, and any other by the mean of its two sides. There are no hydrogen bonds between unlike species, so NH3 and H2O are hindered too much. In 5678 of our rev-vdW-DF2 calculations of a fragment or a saddle in a layer of another, made after this rule was chosen, the mean rise was 0.52 eV, and 0.80 eV by this rule, whose mean error was 0.50 eV (77% of the rises' mean size). 40% of those layers were of O, CO, Cl or F, and 75% on pure metals. A full layer can jam, since a step's products need their whole size in it, which can give a false lack of growth. Growth can be very sensitive to those sizes: making one residue 7% smaller cut one cycle's a hundredfold, and giving fragments that differ only in H their own sizes, in place of one, moved some onsets by over 200 K, in several functionals alike. The model also assumes that H crowds only H, that bare metal atoms crowd only each other, that a co-reactant's own O, N, halogen, Si, B, Al or Zn species crowd only each other (but for O beside a halide or oxide precursor), and that all the rest crowd each other. In DFT's layers those groups do crowd each other. The assumption stands in for a real layer's defects and for reactions on top of it, so the groups' amounts can add up to more than a real face holds. One further run has a single group."}, "checks_against_measurements": ["This model missed our pass mark against published processes (70% of each outcome right, and temperatures within 50 K, better than guessing their median and 75% in order). So did an earlier version, whose cases guided its changes. It ran at its own doses, on flat faces, and is fitted to no case, but wasn't built blind to any. Growth counted, self-limited or not, at any temperature that the paper tried, unless one foreign solid stayed favoured. The figures are rev-vdW-DF2's. Its new cases are too few for a pass. Of 6 processes that grew the metal, it grew it in 3, but all of those are just old cases with one more dose. In 6 that grew an oxide or a nitride, it grew no metal, but nothing else either. For 7 precursors, its temperatures of decomposition were a mean 219 K from the published ones (42% of the absolute temperature; +162 K with its sign), or 120 K (23%; +40 K) if their carbon can become graphite, against 85 K for guessing their median. Many of the published ones are only upper bounds, and one is disputed. On the old cases, which are no test of the changes, it grew the metal in 19 of the 24 that did (RPBE in 4, and rev-vdW-DF2 in 2 if every adsorbate crowds every other), and wrongly in 3 of the 11 that didn't. It was off by 78 K (16%; +58 K) in 18 lowest reported temperatures of growth, against 47 K for guessing, and by 267 K (50%; +255 K) in 8 of decomposition, or 126 K (24%; +37 K) with graphite, against 86 K. Temperatures outside 50 to 650 °C count as those ends, and without graphite 9 of the 15 precursors didn't decompose below 650 °C. Most of the processes that grew the metal burn the ligands of Ru, Rh or Ir, and none confirms the model's growth from a chloride, or of a silicide or an aluminide.", "Against the tabulated enthalpies of 26 whole reactions of 12 precursors (halides, carbonyls and RuO₄), for each molecule of precursor, the mean absolute error was 1.57 eV (47% of the mean size) in rev-vdW-DF2, 1.59 (47%) in r²SCAN+rVV10, 1.94 (57%) in optB88-vdW and 1.76 (52%) in RPBE. Every one was too far uphill in every method, so the methods' spread doesn't show this error. VASP repeated three of them in all but RPBE, and was a further 0.05 to 0.36 eV uphill (2% to 13% of the error). In rev-vdW-DF2, 93 differences between them of over 0.3 eV (5.1 on average) were 15% off, and 95% had the right sign. So rev-vdW-DF2 missed our pass mark (0.5 eV and 15%). For 3 that burn two precursors' ligands, the mean absolute error was 5.53 eV (8.9% of the mean size) in rev-vdW-DF2, 4.46 (7.1%) in r²SCAN+rVV10, 5.67 (9.1%) in optB88-vdW and 4.88 (7.8%) in RPBE. So rev-vdW-DF2 missed our pass mark (the same).", "Against 15 barriers of small molecules on Ru, Rh, Ir and NiAl, derived from measurements (three are those of functionals that match molecular beams, one of them RPBE), the mean absolute error was 0.41 eV (46% of the mean size) in rev-vdW-DF2, 0.50 (55%) in r²SCAN+rVV10, 0.35 (39%) in optB88-vdW and 0.16 (18%) in RPBE. On average rev-vdW-DF2 put the 7 from the gas 0.56 eV (77%) too low, the 5 splittings on the surface 0.29 eV (31%) too low and the 3 recombinations 0.28 eV (22%) too high. In rev-vdW-DF2, 29 differences between them of over 0.2 eV (0.87 on average) were 58% off, and 86% had the right sign. So rev-vdW-DF2 missed our pass mark (0.2 eV and 25%, with differences under 50% off and 85% right in sign). RPBE met it. Trends between faces are barely tested. No measured case had a halogen, a precursor or a large ligand, or was on Mo or a silicide.", "Against 9 binding energies of H, O and small molecules on Ru, Rh and Ir, derived from measurements, the mean absolute error was 0.33 eV (29% of the mean size) in rev-vdW-DF2, 0.49 (43%) in r²SCAN+rVV10, 0.33 (29%) in optB88-vdW and 0.29 (25%) in RPBE. In rev-vdW-DF2, all of them were too strong. RPBE's error is mostly that of NH₃ and two alkanes, which it binds too weakly or not at all. In rev-vdW-DF2, 7 differences between them of over 0.2 eV (0.61 on average) were 25% off, and 100% had the right sign. So rev-vdW-DF2 missed our pass mark (0.2 eV and 25%, with differences under 50% off and 85% right in sign). Trends between faces are barely tested. No measured case had a halogen, a precursor or a large ligand, or was on Mo or a compound."], "this_network": {"fragments": 38, "steps": {"with a saddle": 56, "with no saddle on their lowest proposed path": 2, "with an estimated top": 1}, "layers": 10}, "how_steps_are_given": "Each functional's list is the reaction energy and the barrier (electronic, in eV), and log10 of the rate constant per second at 200, 300 and 400 °C. All are for the bare face, and count from reactants that lie apart, so crowding changes them. A rate is the constant times each reactant's coverage, and a landing's is for one site at its dose's pressure. The bonds and the prefactor are rev-vdW-DF2's, and the prefactor goes with the electronic barrier at 300 °C. The lists of fastest steps rank only scissions, chosen transfers and desorption, and not additions or most other reverse steps, which may be faster.", "cycle": {"simulation": "rev-vdW-DF2's at 75 °C", "outcome": "unlimited growth", "its last cycle's balance for each Ru atom, to two figures, without traces but with side reactions, which an endless supply of gas can make huge": "Ru(CO)5(g) → Ru(s) + 5 CO(g)", "route": "One closed route along that cycle's net flows, for one unit of Ru. Others run beside it, so its net reaction needn't be the balance. On balance this route takes up no H2O.", "net": {"reaction": "Ru(CO)5(g) → Ru(s) + 5 CO(g)", "electronic energy, and free energy at 200, 300 and 400 °C with each gas at 1 bar, in eV": {"rev-vdW-DF2": [3.42, 0.5, -0.06, -0.6], "r²SCAN+rVV10": [3.63, 0.71, 0.15, -0.39], "optB88-vdW": [3.33, 0.4, -0.15, -0.7], "RPBE": [3.18, 0.25, -0.3, -0.85]}, "agreement": "The functionals disagree on the sign at 300 °C, where they differ by up to 0.45 eV, or 273% of its mean size.", "by_other_methods": {"about": "Enthalpy at 298 K, partly from measurement. The gases and the solid's free atoms are in each method, in Gaussians, with rev-vdW-DF2's vibrations. The atoms condense by their elements' measured enthalpies of sublimation (CRC Handbook, 2000), and a compound forms from its elements in rev-vdW-DF2. It has no spin–orbit coupling, whose lowering of a heavy atom would put deposition further downhill. No rate or simulation uses it. Against the tabulated enthalpies of 12 reductions of gaseous halides and oxides by H₂, the mean absolute error was 0.46 eV (20% of the mean size) in ωB97M-V, 0.55 (23%) in ωB97M(2) and 0.35 (15%) in CCSD(T). So ωB97M-V missed our pass mark (0.5 eV and 15%). On the 26 reactions by which the slabs' methods were checked, the mean absolute error was 0.72 eV (21% of the mean size) in ωB97M-V, 0.85 (25%) in ωB97M(2) and 0.32 (9.4%) in CCSD(T). On the 3 that burn ligands, the mean absolute error was 1.68 eV (2.7% of the mean size) in ωB97M-V, 1.68 (2.7%) in ωB97M(2) and 0.32 (2.1%) in CCSD(T) (on the 1 that gave a value). No scored case had Rh or Ir.", "enthalpy_at_25_°C_eV": {"CCSD(T)": 1.84, "ωB97M-V": 1.41, "ωB97M(2)": 2.31}}}, "doses": [{"dose": "Ru(CO)5", "sum": "Ru(CO)5(g) → Ru(s) + 5 CO(g)", "steps": [{"step": "Ru(CO)5(g) → Ru(CO)5*", "rev-vdW-DF2": [-4.55, 0.0, 3.7, 3.7, 3.6], "r²SCAN+rVV10": [-5.32, 0.0, 3.7, 3.7, 3.6], "optB88-vdW": [-4.32, 0.0, 3.7, 3.7, 3.6], "RPBE": [-2.15, 0.0, 3.7, 3.7, 3.6]}, {"step": "Ru(CO)5* → Ru(CO)4* + CO*, with no saddle by assumption", "note": "Many starts of Ru(CO)5* fell apart as they relaxed on the learned potential PET-MAD, so the simulation lets it split and rejoin with no saddle, beside any path that has one. DFT didn't test that.", "reaction_energy_eV": {"rev-vdW-DF2": -0.22, "r²SCAN+rVV10": -0.18, "optB88-vdW": -0.19, "RPBE": -0.45}}, {"step": "Ru(CO)4* → Ru(CO)3* + CO*", "rev-vdW-DF2": [-0.49, 0.24, 11.0, 11.5, 11.9], "r²SCAN+rVV10": [-0.46, 0.36, 9.8, 10.5, 11.0], "optB88-vdW": [-0.59, 0.1, 12.5, 12.8, 12.9], "RPBE": [-0.72, 0.0, 13.0, 13.1, 13.1], "bonds_at_the_saddle": "Ru–O 2.75 Å", "log10_prefactor": 13.6}, {"step": "Ru(CO)3* → Ru(CO)2* + CO*", "note": "Its top isn't a converged saddle, but is held where a learned potential's was.", "rev-vdW-DF2": [-0.11, 0.21, 11.0, 11.3, 11.6], "r²SCAN+rVV10": [-0.18, 0.24, 10.7, 11.1, 11.4], "optB88-vdW": [-0.08, 0.23, 10.8, 11.2, 11.5], "RPBE": [-0.05, 0.26, 10.4, 10.9, 11.2], "log10_prefactor": 13.2}, {"step": "Ru(CO)2* → Ru(CO)* + CO*", "rev-vdW-DF2": [0.18, 0.41, 9.1, 9.9, 10.5], "r²SCAN+rVV10": [0.25, 0.51, 8.0, 9.0, 9.7], "optB88-vdW": [0.07, 0.33, 10.0, 10.6, 11.1], "RPBE": [-0.23, 0.13, 12.1, 12.4, 12.6], "bonds_at_the_saddle": "Ru–O 3.27 Å", "log10_prefactor": 13.5}, {"step": "Ru(CO)* → Ru* + CO*", "rev-vdW-DF2": [-0.19, 0.27, 10.0, 10.5, 10.9], "r²SCAN+rVV10": [-0.21, 0.27, 9.9, 10.5, 10.8], "optB88-vdW": [-0.22, 0.26, 10.1, 10.5, 10.9], "RPBE": [-0.22, 0.31, 9.6, 10.2, 10.6], "bonds_at_the_saddle": "Ru–C 2.84 Å", "log10_prefactor": 12.9}, {"step": "CO* → CO(g)", "times": "5", "rev-vdW-DF2": [2.03, 2.03, -5.3, -1.7, 0.8], "r²SCAN+rVV10": [2.22, 2.22, -7.3, -3.4, -0.6], "optB88-vdW": [1.99, 1.99, -4.8, -1.3, 1.1], "RPBE": [1.65, 1.65, -1.2, 1.7, 3.7], "log10_prefactor": 16.2}, {"step": "Ru* → Ru(s)", "reaction_energy_eV": {"rev-vdW-DF2": -1.34, "r²SCAN+rVV10": -1.37, "optB88-vdW": -1.26, "RPBE": -1.24}}]}]}, "competing_reactions": {"fastest_steps_of_each_reactant_and_ligand": {"Ru(CO)5*": [{"step": "Ru(CO)5* → Ru(CO)4* + CO*", "rev-vdW-DF2": [-0.22, 0.04, 12.5, 12.6, 12.6], "r²SCAN+rVV10": [-0.18, 0.08, 12.0, 12.2, 12.3], "optB88-vdW": [-0.19, 0.01, 12.8, 12.8, 12.8], "RPBE": [-0.45, 0.0, 13.0, 13.1, 13.1], "bonds_at_the_saddle": "Ru–O 2.89 Å", "log10_prefactor": 12.9}, {"step": "Ru(CO)5* → Ru(CO)5(g)", "rev-vdW-DF2": [4.55, 4.55, -28.8, -20.4, -14.5], "r²SCAN+rVV10": [5.32, 5.32, -37.0, -27.1, -20.2], "optB88-vdW": [4.32, 4.32, -26.4, -18.4, -12.8], "RPBE": [2.15, 2.15, -3.3, 0.7, 3.5], "log10_prefactor": 19.6}], "H2O*": [{"step": "H2O* → H2O(g)", "rev-vdW-DF2": [0.61, 0.61, 9.0, 9.9, 10.6], "r²SCAN+rVV10": [0.74, 0.74, 7.6, 8.8, 9.6], "optB88-vdW": [0.61, 0.61, 9.0, 10.0, 10.6], "RPBE": [0.17, 0.17, 13.0, 13.1, 13.1], "log10_prefactor": 15.3}, {"step": "H2O* + O* → 2 OH*", "rev-vdW-DF2": [0.2, 0.53, 7.3, 8.0, 8.6], "r²SCAN+rVV10": [0.18, 0.61, 6.5, 7.4, 8.0], "optB88-vdW": [0.21, 0.54, 7.2, 8.0, 8.6], "RPBE": [0.39, 0.57, 6.9, 7.7, 8.3], "bonds_at_the_saddle": "O–H 1.30 Å, H–O 1.16 Å", "log10_prefactor": 12.7}, {"step": "H2O* → OH* + H*", "rev-vdW-DF2": [-0.53, 0.81, 5.6, 6.7, 7.6], "r²SCAN+rVV10": [-0.62, 0.87, 4.9, 6.2, 7.1], "optB88-vdW": [-0.49, 0.84, 5.3, 6.5, 7.3], "RPBE": [-0.28, 0.89, 4.7, 6.0, 6.9], "bonds_at_the_saddle": "O–H 1.45 Å", "log10_prefactor": 13.8}], "CO*": [{"step": "CO* → CO(g)", "values": "as above"}, {"step": "CO* → C* + O*", "rev-vdW-DF2": [-0.25, 2.03, -8.7, -5.1, -2.5], "r²SCAN+rVV10": [-0.44, 2.07, -9.1, -5.4, -2.8], "optB88-vdW": [-0.18, 2.13, -9.8, -5.9, -3.2], "RPBE": [0.21, 2.42, -12.9, -8.5, -5.4], "bonds_at_the_saddle": "C–O 1.77 Å", "log10_prefactor": 12.8}]}, "the_precursor_alone": {"about": "One dose and purge of the precursor on the clean face at 400 °C, in rev-vdW-DF2's simulation.", "gases_given_off_less_taken_up_per_nm2": {"CO(g)": 650000, "Ru(CO)5(g)": -130000}, "left_on_each_nm2": {}, "one_of_its_routes": "Ru(CO)5(g) → Ru(s) + 5 CO(g)", "steps": [{"step": "Ru(CO)5(g) → Ru(CO)5*", "values": "as above"}, {"step": "Ru(CO)5* → Ru(CO)4* + CO*, with no saddle by assumption", "values": "as above"}, {"step": "Ru(CO)4* → Ru(CO)3* + CO*", "values": "as above"}, {"step": "Ru(CO)3* → Ru(CO)2* + CO*", "values": "as above"}, {"step": "Ru(CO)2* → Ru(CO)* + CO*", "values": "as above"}, {"step": "Ru(CO)* → Ru* + CO*", "values": "as above"}, {"step": "CO* → CO(g)", "times": "5", "values": "as above"}, {"step": "Ru* → Ru(s)", "values": "as above"}]}, "by_thermodynamics": {"about": "Each reactant's most favourable overall reaction by itself or with the film, whatever its rate, among the calculated solids and this network's gases, by rev-vdW-DF2's free energy at 300 °C.", "Ru(CO)5": {"reaction": "Ru(CO)5(g) → Ru(s) + 5/2 C(s) + 5/2 CO2(g)", "electronic energy, and free energy at 200, 300 and 400 °C with each gas at 1 bar, in eV": {"rev-vdW-DF2": [-2.92, -3.33, -3.42, -3.5], "r²SCAN+rVV10": [-3.01, -3.42, -3.51, -3.6], "optB88-vdW": [-2.74, -3.15, -3.24, -3.33], "RPBE": [-2.17, -2.57, -2.67, -2.75]}, "agreement": "The functionals agree on the sign at 300 °C, where they differ by up to 0.84 eV, or 26% of its mean size."}, "H2O": "none"}, "decomposition_in_the_gas": {"method": "Single points in Gaussian bases in our DFT code, on PBE0-D3(BJ) structures, for the single steps that a search with the learned potential OrbMol-v2 found likeliest. Saddles have transition-state theory's rates, and bonds that break without one a ceiling, from rejoining at every collision. The rates are for 10 Pa of the vapour in 100 Pa of N2, and are forward ones alone, so less is lost where the products rejoin. Surfaces, chains and routes of several steps aren't counted, and can be far faster. Against 5 measured rates of silanes' and aluminium alkyls' eliminations at high pressure, the rates were off by a mean factor of 18.1 in ωB97M-V, 19.8 in PBE0-D3(BJ) and 86.0 in r²SCAN-D4. As free-energy barriers, in ωB97M-V, 8 differences between them of over 0.2 eV (0.68 on average) were 29% off, and 100% had the right sign. So ωB97M-V missed our pass mark (tenfold, with differences under 50% off and 85% right in sign). No transition metal's rate was checked, nor the slowing at low pressure. These rates aren't in the simulation.", "Ru(CO)5": {"fastest_at_400_°C": "Ru(CO)5 → Ru(CO)4 + CO", "log10 of a ceiling on the calculated channels' forward rate per second at 200, 300 and 400 °C": {"ωB97M-V": [3.6, 5.0, 5.8], "PBE0-D3(BJ)": [2.6, 4.4, 5.4], "r²SCAN-D4": [2.2, 4.2, 5.2], "ωB97M(2)": [2.8, 4.5, 5.4], "CCSD(T)": [3.7, 5.1, 5.8]}}, "H2O": {"fastest_at_400_°C": "H2O → OH + H", "log10 of a ceiling on the calculated channels' forward rate per second at 200, 300 and 400 °C": {"ωB97M-V": [-45.4, -36.0, -29.4], "PBE0-D3(BJ)": [-44.1, -35.0, -28.5], "r²SCAN-D4": [-44.1, -34.9, -28.5], "ωB97M(2)": [-45.7, -36.3, -29.6], "CCSD(T)": [-45.7, -36.3, -29.6]}}}}, "simulated_growth": {"about": "Simulated every 25 °C. Growth is the metal's atoms a nm² in the last cycle, and counts from 0.15. It's unlimited, as in chemical vapour deposition, if it's over 30 or if a dose of the precursor by itself still deposits over a quarter as much after 200 to 1,900 s of it, on the shared steps, which lack any traps or routes that this cycle's add. That deposit may then still be changing, by tenfold or more. What one reactant deposits otherwise is named at about that share, and etching is a net loss of the metal. Such rates assume an endless supply of gas. Self-limited growth needn't be saturated, since the cycle may clear the residues that stop a reactant by itself. A window is where growth is self-limited, the metal's share of the deposit is within 9 at.% of the film's, the precursor doesn't go on depositing with its residues, and no foreign solid is named. One is named only if it's favoured at the end of every dose (in unlimited growth, of the precursor's), among the elements and the incomplete set of compounds, nearly all binary, that were calculated. The face also has to hold over one atom a nm² of each of its foreign elements, even if only in whole ligands, so a solid may be favoured within a window too. Of several, the one that gains most for each of its atoms is named, though another may be more stable. All four functionals put every checked deposition from a halide, a carbonyl or RuO4 too far uphill, by about half of its enthalpy's mean size, so a lack of growth, or etching, may be false even where they agree.", "doubt": "The precursor's carbon has no sink in the model's main runs, so any that stays shuts the face, and limits the growth by assumption. A lack of deposition by the precursor alone, or a window's upper end, is therefore no sign that it's stable. In the other limit, if its carbon can also become graphite with no barrier, which may be too easy, the precursor alone first goes on depositing at 75 °C in rev-vdW-DF2. Only bare C atoms and chains become graphite, so any other fragments can jam the face, and delay that by over 100 K.", "rev-vdW-DF2": {"outcomes": {"50 °C": "no growth of Ru", "75 to 375 °C": "unlimited growth", "400 to 650 °C": "unlimited growth, with solid C favoured"}, "°C": [100, 150, 200, 250, 300, 350, 400], "Ru in a cycle": [3.2, 57, 1500, 20000, 130000, 140000, 130000], "Ru from the precursor alone, with no sink for its carbon": [3.2, 57, 1500, 20000, 130000, 140000, 130000], "Ru from the precursor alone, if its residues can form solids, and its carbon graphite, with no barrier": [3.2, 57, 1500, 20000, 130000, 140000, 130000], "C left in broken ligands by its first dose": [0, 0, 0, 0, 0, 0, 0], "at_50_°C_where_the_cycles_give_no_growth": {"left_on_each_nm2": {"O*": 7.6, "H*": 4.0, "Ru(CO)5*": 2.6, "CO*": 1.4}, "most_limiting_step": "CO* → CO(g), in the dose and purge of Ru(CO)5. Its barrier on the bare face is 2.03 eV. Made ten times faster both ways, it raises the growth a few cycles later from 0.097 to 0.29, the most of 6 tried that pile up no residue. Over the last 20 of 200 more cycles the mean growth is 0.29 with that haste, and 0.098 without."}}, "r²SCAN+rVV10": {"outcomes": {"50 to 75 °C": "no growth of Ru", "100 to 250 °C": "unlimited growth", "275 °C": "unlimited growth, with solid C favoured", "300 to 425 °C": "unlimited growth", "450 to 650 °C": "unlimited growth, with solid C favoured"}, "°C": [100, 150, 200, 250, 300, 350, 400], "Ru in a cycle": [0.16, 5.2, 100, 2000, 22000, 130000, 130000], "Ru from the precursor alone, with no sink for its carbon": [0.066, 5.2, 100, 2000, 22000, 130000, 130000], "Ru from the precursor alone, if its residues can form solids, and its carbon graphite, with no barrier": [0.066, 5.2, 100, 2000, 22000, 130000, 130000], "C left in broken ligands by its first dose": [0, 0, 0, 0, 0, 0, 0.009], "at_75_°C_where_the_cycles_give_no_growth": {"left_on_each_nm2": {"O*": 8.0, "H*": 7.5, "Ru(CO)5*": 3.2, "CO*": 0.065}, "most_limiting_step": "CO* → CO(g), in the dose and purge of Ru(CO)5. Its barrier on the bare face is 2.22 eV. Made ten times faster both ways, it raises the growth a few cycles later from 0.017 to 0.047, the most of 8 tried that pile up no residue. Over the last 20 of 200 more cycles the mean growth is 0.047 with that haste, and 0.017 without."}}, "optB88-vdW": {"outcomes": {"50 to 375 °C": "unlimited growth", "400 to 650 °C": "unlimited growth, with solid C favoured"}, "°C": [100, 150, 200, 250, 300, 350, 400], "Ru in a cycle": [5.5, 210, 4700, 50000, 140000, 140000, 130000], "Ru from the precursor alone, with no sink for its carbon": [5.5, 210, 4700, 50000, 140000, 140000, 130000], "Ru from the precursor alone, if its residues can form solids, and its carbon graphite, with no barrier": [5.5, 210, 4700, 50000, 140000, 140000, 130000], "C left in broken ligands by its first dose": [0, 0, 0, 0, 0, 0, 0]}, "RPBE": {"outcomes": {"50 to 650 °C": "unlimited growth"}, "°C": [100, 150, 200, 250, 300, 350, 400], "Ru in a cycle": [770, 15000, 130000, 150000, 140000, 140000, 130000], "Ru from the precursor alone, with no sink for its carbon": [770, 15000, 130000, 150000, 140000, 140000, 130000], "Ru from the precursor alone, if its residues can form solids, and its carbon graphite, with no barrier": [770, 15000, 130000, 150000, 140000, 140000, 130000], "C left in broken ligands by its first dose": [0, 0, 0, 0, 0, 0, 0]}, "rev-vdW-DF2, if every adsorbate crowds every other": {"50 °C": "no growth of Ru", "75 to 450 °C": "unlimited growth", "475 to 550 °C": "unlimited growth, with solid C favoured", "575 °C": "unlimited growth", "600 to 650 °C": "unlimited growth, with solid C favoured"}}, "one_simulated_cycle": {"about": "Cycle 100 of rev-vdW-DF2's simulation at 75 °C, on each nm². Only the largest amounts are given.", "doses": [{"dose": "Ru(CO)5", "gases_given_off_less_taken_up": {"CO(g)": 4.7, "Ru(CO)5(g)": -1.1, "CO2(g)": 0.0057, "H2(g)": 0.005}, "left_after_its_purge": {"O*": 7.9, "CO*": 3.0, "H*": 2.3, "Ru(CO)5*": 2.1, "Ru(CO)4*": 0.13}}, {"dose": "H2O", "gases_given_off_less_taken_up": {"CO(g)": 0.62, "Ru(CO)5(g)": 0.037, "H2O(g)": -0.013, "H2(g)": 0.011, "CO2(g)": 0.0077}, "left_after_its_purge": {"O*": 7.9, "CO*": 5.0, "H*": 2.3, "Ru(CO)5*": 1.5, "Ru(CO)4*": 0.14}}]}, "simulated_window_up_to_400_°C": {"rev-vdW-DF2": "none", "r²SCAN+rVV10": "none", "optB88-vdW": "none", "RPBE": "none", "agreement": "No functional has one.", "rev-vdW-DF2, if every adsorbate crowds every other": "none"}}